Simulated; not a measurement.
{"formula": "VSeS", "space_group": "R-3m", "property": "orbital make-up of the electronic states", "method": {"name": "r²SCAN+rVV10, with Löwdin's projections of the states", "program": "our DFT code", "known_error": "In our tests on 61 crystals, our DFT code and VASP agreed within 0.05 eV on a centre and 1 point on a share nine times in ten, but another choice of orbitals often changes a share by 10 to 60% of itself, and typically moves a centre by 0.1 eV, or by 0.3 for an early metal's d and 0.7 for a metal's p."}, "notes": ["Our DFT code projects the states on free atoms' orbitals, made orthogonal by Löwdin's method, and our own script averages over energy, so counts and shares are approximate.", "A shell's centre is the mean energy of the middle 80% of its filled states, over all its element's atoms, and its marks are the means around their 10% and 90% points. Its count includes its share of the bonds, so a formally empty shell has one too.", "Energies are from the Fermi level, and states are counted down to −17 eV. A shell may have gaps between its marks, so its centre is a mean and needn't be a level. Weight in a distant band can pull a mark far out, and the centre too.", "Densities of states are of both spins, and are converged to about 5%, except beside narrow peaks and in dips. Those at the Fermi level are averaged over about 0.1 eV, so beside a steep edge they take in its tail.", "The rest of the states lies in shells that aren't named, such as most elements' outer s, or in no orbital, as between the atoms. Most metals' empty p shells aren't projected on, so their neighbours' counts and shares take in part of that weight.", "These states are calculated without spin–orbit coupling, which would split Se 4p.", "The remaining notes are on the crystal's structure and ground state.", "Without a U, r²SCAN+rVV10 can turn an insulating sulfide or selenide with moments into a metal, as r²SCAN did GaV₄S₈ in our tests, though most such metals had no gap in HSE06 either.", "r²SCAN+rVV10 can give a metal moments that are too large, or that the real one lacks, and can choose the wrong order."], "caution": "The crystal's structure or ground state is in some doubt; see the notes after the results.", "structure": {"cell": {"a": 3.328, "c": 36.158}, "sites": [["V", "6c", 0, 0, 0.0769], ["Se", "6c", 0, 0, 0.2119], ["S", "6c", 0, 0, 0.3731]], "relaxed_in": "r²SCAN+rVV10", "starting_structure": "a calculated one from the Alexandria database"}, "values": {"filled_shells": {"V 3d": {"electrons_per_atom": 3.8, "centre_eV": -2.79, "lower_mark_eV": -6.5, "upper_mark_eV": -0.6}, "Se 4p": {"electrons_per_atom": 4.4, "centre_eV": -3.31, "lower_mark_eV": -5.4, "upper_mark_eV": -1.4}, "S 3p": {"electrons_per_atom": 4.5, "centre_eV": -3.67, "lower_mark_eV": -5.5, "upper_mark_eV": -1.7}}, "states_at_the_fermi_level_per_eV_per_atom": 0.32, "mean_states_per_eV_per_atom_in_ranges_from_the_fermi_level": {"−1.5 to 0 eV": 0.41, "−0.3 to 0 eV": 0.2, "0 to 0.3 eV": 0.9, "0 to 1.5 eV": 0.71}, "shares_at_the_fermi_level_percent": {"V 3d": 79, "Se 4p": 13, "S 3p": 7, "the rest": 1}, "states_at_the_fermi_level_per_eV_per_atom_of_its_element": {"V 3d": 0.76, "Se 4p": 0.12, "S 3p": 0.073}}, "ground_state": {"method": "r²SCAN+rVV10", "program": "our DFT code", "energy_above_hull_meV_per_atom": 43, "magnetic_order": "ferromagnetic", "kind_of_order_is_decided_in_this_method": false}, "notes_on_the_results": {"notes": ["Within 1.5 eV of the Fermi level the density of states, per eV and atom and averaged over about 0.1 eV, is highest (1.28) at +0.45 eV. It stays above half of that from +0.03 to +0.72 eV. Within 1.5 eV of the Fermi level it is lowest (0.20) at −0.15 eV.", "The remaining notes are on the crystal's structure and ground state.", "The crystal's relaxation began in space group C2/m with 6 atoms in the primitive cell, and ended within 0.03 Å of the higher symmetry of space group R-3m.", "The magnetic order is undecided, since the lowest states are too close to rank with confidence."]}, "run_times": {"this_property": ["Our DFT code, r²SCAN+rVV10 single point with density of states (6 atoms, 432 k-points, 3,174-point k-mesh for the density of states, spin-polarised): 50 s on 16 vCPUs (AMD EPYC)."]}}